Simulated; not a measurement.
{"formula": "Rb4Mg3H10", "space_group": "Cmce", "property": "point defect", "of": {"defect": "Al on Mg's site", "site": ["Mg", "4a", 0, 0, 0]}, "method": {"name": "DD-RSH-CAM supercell at one k-point, with the atoms held where r²SCAN left them after a search in PBEsol, and corrected for its size", "program": "VASP 6.6.1, with our DFT code for the band gap and the permittivities, and pydefect 0.10.1 for the correction", "known_error": "Seventeen donors' levels were 0.19 eV from measured ones on average, but the six deeper than 0.1 eV were 0.4 off and the worst 1.7."}, "notes": ["Charges from +1 to −1 were calculated, in a supercell of 102 atoms whose images lie 11.4 Å apart. There, at one mean-value k-point, away from Γ, VASP relaxed eleven defect structures with PBEsol, and then, with r²SCAN, the best at each charge that the defect held. A relaxation stops, often at its first step in the second functional, once it is predicted to gain under 4 meV more in the first or 8 meV in the second, and that gain is counted. One that runs out of steps may have up to 50 meV left. The size correction (after Kumagai and Oba) uses a static permittivity of 6.8 to 10.8 by axis. Of two sites it is on the one that is lowest at a charge of +1, by 0.20 eV in PBEsol. Its other charges were started only there, and on another site its levels may differ.", "VASP then ran DD-RSH-CAM on four of the defect's structures and on the perfect cell, with the atoms held. Those are the states that were stable in r²SCAN or might become so, and the hybrid hasn't tested any other charge. The valence-band top is the perfect cell's highest level, moved by r²SCAN's step from its k-point to the true top, and the gap of 6.1 eV is DD-RSH-CAM's by our DFT code. DD-RSH-CAM's share of exact exchange falls from 100% at short range to 34% at long range, which is the inverse of the crystal's electronic permittivity, and is half way between at 0.4 Å.", "Only the nearest neighbours are listed, so longer bonds may be left out.", "The remaining notes are on the crystal's structure and ground state.", "The gap in r²SCAN is typically 20 to 30% too narrow, by our tests."], "caution": "Some of these results are doubtful; see the notes after them.", "structure": {"cell": {"a": 6.004, "b": 14.091, "c": 13.393}, "sites": [["Rb", "8f", 0, 0.04, 0.3611], ["Rb", "8f", 0, 0.243, 0.1042], ["Mg", "4a", 0, 0, 0], ["Mg", "8f", 0, 0.1239, 0.844], ["H", "8e", 0.25, 0.3856, 0.25], ["H", "8f", 0, 0.0252, 0.1447], ["H", "8f", 0, 0.2426, 0.3554], ["H", "16g", 0.2135, 0.0988, 0.9616]], "relaxed_in": "r²SCAN", "starting_structure": "a calculated one from the Materials Project"}, "values": {"host_band_gap_eV": 6.06, "stable_charges": [1, 0, -1], "further_charges_may_be_stable": true, "transition_levels": [{"charges": "+1/0", "above_valence_band_eV": 5.51, "below_conduction_band_eV": 0.56}, {"charges": "0/-1", "above_valence_band_eV": 5.55, "below_conduction_band_eV": 0.51}]}, "ground_state": {"method": "r²SCAN", "program": "our DFT code", "energy_above_hull_meV_per_atom": 0, "magnetic_order": "none"}, "notes_on_the_results": {"notes": ["As the Fermi level rises through the gap, the defect's charge goes from +1 to 0, then −1. (+1/0) lies 5.51 eV above the valence-band top and 0.56 eV below the conduction-band bottom. (0/−1) lies 5.55 eV above the valence-band top and 0.51 eV below the conduction-band bottom.", "Counting from the valence-band top, the study from r²SCAN's energies, in HSE06's gap of 4.5 eV, has (+1/0) at 3.63 eV. That puts (+1/0) 0.83 eV below HSE06's conduction-band bottom. That study's energy at a charge of 0 isn't plain r²SCAN's, whose self-interaction tends to spread a carrier. The trapped electron's energy is taken from its orbital, as calculated in the same structure without that carrier. Not all of that study's levels are settled.", "At a charge of +1, it has 6 H at 1.76 Å, where Mg had 6 H at 1.96 Å. At a charge of 0, with one unpaired electron and 34% of the atoms' spin on one Al, it has 6 H at 1.82 Å, where Mg had 6 H at 1.96 Å. At a charge of −1, it has 6 H at 1.88 to 1.91 Å, where Mg had 6 H at 1.96 Å.", "With self-interaction taken out, the study in r²SCAN traps an electron 0.83 eV from the conduction-band bottom, at a charge of 0. Methods can differ by half an eV or more on such a carrier, even on one structure.", "These further numbers aren't settled. Another state at a charge of 0 isn't counted, since a carrier has a wide orbital, which in so small a cell gains too much by exchange with itself. If it is counted, then by DD-RSH-CAM's own states, at +1, 0 and −1, (+1/0) lies 0.68 eV below the conduction-band bottom, and (0/−1) lies 0.39 eV below the conduction-band bottom. The energy of so spread an electron depends on the cell. At its one k-point, the perfect crystal's lowest empty level lies 0.20 eV above the conduction-band bottom, and the electron gains up to 0.50 eV by exchange with itself.", "No starting structure put a second electron into the first one's distortion, so a state with two may lie lower than any here, which would deepen its level or add one.", "The charge 0 is stable by only 0.02 eV, which is within this method's error, so it may not be stable at all."]}, "run_times": {"this_property": ["Our DFT code, r²SCAN DFPT permittivity and Born charges with their ground state (34 atoms, 16 k-points, further k-points of its own for the field's response): 23 s on 16 vCPUs (AMD EPYC).", "Our DFT code, RPA@r²SCAN dielectric matrix at one q-point with its ground state (34 atoms, 3 k-points, 2,363 empty bands, 100 eV screening cutoff): 3.0 min on 16 vCPUs (Intel Xeon).", "Our DFT code, DD-RSH-CAM single point (34 atoms, 12 k-points): 92 s on 16 vCPUs (Intel Xeon).", "Our DFT code, DD-RSH-CAM's screened stand-in single point with band energies (34 atoms, 12 k-points, bands at 4 k-points): 3.7 min on 16 vCPUs (Intel Xeon).", "Our DFT code, r²SCAN single point (34 atoms, 16 k-points): 17 s on 4 vCPUs (Intel Xeon).", "Our DFT code, HSE06 single point with band energies (34 atoms, 12 k-points, bands at 4 k-points): 3.0 min on 16 vCPUs (Intel Xeon).", "Our DFT code, r²SCAN single point with band energies (34 atoms, 40 k-points, bands at 4 k-points): 16 s on 16 vCPUs (Intel Xeon).", "Our DFT code, r²SCAN DFPT Γ-point phonons, permittivity and Born charges with their ground state (34 atoms, 16 k-points, further k-points of its own for the field's response): 1.7 min on 16 vCPUs (Intel Xeon).", "pydefect, finite-size charge corrections, 16 runs: 2 to 8 s each on 4 vCPUs (AMD EPYC), summing to 51 s.", "Its runs, timed or not, include those on the perfect crystal, and the semilocal search for the defect's structures."]}}